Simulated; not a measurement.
{"formula": "MnFeNi14", "space_group": "P4/mmm", "property": "Bader charges", "method": {"name": "r²SCAN, with Bader's analysis of the density", "program": "our DFT code", "known_error": "In our tests on over 100 crystals, our DFT code's and VASP's mean charges of an element differed by 0.01 e in the median, and by about 0.3 e at most, in perchlorates, where our DFT code's match a calculation with all the electrons."}, "notes": ["Sites are numbered by element in the order of the structure's list, and are given only where an element's atoms differ by 0.05 e or more.", "A Bader charge is not an oxidation state: in a salt it's usually smaller, and in an alloy it also counts how the atoms share the space.", "Our own script averages the atoms' charges, and gives any maximum of the density on a bond between two like atoms of a non-metal or metalloid to those atoms.", "Electrons between the atoms, as in an electride, count as an atom's unless the density has a maximum there.", "The remaining notes are on the crystal's structure and ground state.", "r²SCAN puts the magnetic metals Cr, Fe and Co too low in energy beside many of their compounds, so one that has been made can seem unstable, most of all where that element is among its competing phases.", "r²SCAN can give a metal moments that are too large, or that the real one lacks, and can choose the wrong order."], "values": {"mean_charges_e": {"Mn": 0.68, "Fe": 0.52, "Ni": -0.09}, "charges_of_unlike_sites_e": {"Ni1": 0.0, "Ni2": 0.01, "Ni3": -0.03, "Ni4": -0.18, "Ni5": -0.1}, "mean_basin_volumes_Å3": {"Mn": 9.8, "Fe": 10.1, "Ni": 10.9}}, "structure": {"cell": {"a": 4.955, "c": 7.006}, "sites": [["Mn", "1a", 0, 0, 0], ["Fe", "1c", 0.5, 0.5, 0], ["Ni", "1b", 0, 0, 0.5], ["Ni", "1d", 0.5, 0.5, 0.5], ["Ni", "2e", 0, 0.5, 0.5], ["Ni", "2f", 0, 0.5, 0], ["Ni", "8r", 0.2515, 0.2515, 0.2532]], "relaxed_in": "r²SCAN", "starting_structure": "a calculated one from the Alexandria database"}, "ground_state": {"method": "r²SCAN", "program": "our DFT code", "energy_above_hull_meV_per_atom": 17, "magnetic_order": "ferromagnetic"}, "run_times": {"this_property": ["Our DFT code, r²SCAN single point with Bader charges (16 atoms, 1,200 k-points, spin-polarised): 78 s on 16 vCPUs (AMD EPYC)."]}}